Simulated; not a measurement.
{"material": "amorphous SiO₂/largely crystalline HfO₂ with an oxide layer of 50% Bi and 50% Zr", "family": "dipole layers between amorphous silica and largely crystalline hafnia", "design": {"dopant": "Bi", "codopant": "Zr", "share": 50}, "added_cations_1e14_per_cm2": {"Bi": 3.63, "Zr": 3.63}, "method": "Learned potentials made this structure. NEP89 quenched the two films, and PET-MAD relaxed them, and then, with every mass set to 25 u, melted the middle of the stack at 5000 K, held it at 3200 K for 4.5 ps, cooled it to 1400 K in 9 ps and then to 100 K, and relaxed it. r²SCAN at 500 eV (PAW, Γ point, dipole correction) then relaxed it for up to 12 steps, towards 0.12 eV/Å. Atoms tagged 0 stayed where the potentials put them, and those tagged 2 moved as one body. The undoped stacks' and crystalline oxides' values were calculated beforehand in the DFT code, with the same PAW files. A threshold shift is the vacuum step of a blank, which is the same stack with a layer of HfO₂, less this stack's.", "check_against_measurements": "This method missed its check: for six elements, differences between mean shifts were 0.32 V off, where 0.25 was allowed and predicting no change gives 0.44. That supports a large change's direction, and not its size. The other quantities are unchecked. No measured shift was compared for Bi. No measured shift was compared for Zr.", "limits": "There is no silicon channel, gate metal or fixed charge, and the layer was put at the interface by hand. The potentials have no explicit long-range electrostatics. PET-MAD's energies favour large dipoles more than r²SCAN's do, so it probably exaggerates differences between layers. The slab's free faces can set its gap. The melt's height is fixed by an assumed volume for each oxide, which the added thickness mostly repeats.", "note": "This is one small glass. Its step scatters from glass to glass by 0.6 to 1.2 V, depending on the layer, so only the mean of many is a prediction. A state's shares are as the DFT code divides it among the atoms, and another division would give other shares.", "zero_of_the_shifts": "The blank only adds HfO₂ to HfO₂, which should shift nothing, yet its vacuum step lies 0.26 ± 0.05 V from that of the stack with no layer, for an unknown cause. So the zero of these shifts is unsure by about that much, and those from the blank were mostly more negative than the measured ones.", "threshold_shift_of_all_cells_V": {"mean": -0.333, "standard_error": 0.068, "cells": 127, "mean_from_the_stack_with_no_layer": -0.069}, "r2SCAN": {"vacuum_step_hafnia_less_silica_eV": -1.058, "slab_gap_eV": 4.053, "highest_filled_state_shares": {"Si": 0.0, "O": 0.94, "Hf": 0.03, "Bi": 0.01, "Zr": 0.01}, "lowest_empty_state_shares": {"Si": 0.01, "O": 0.41, "Hf": 0.06, "Bi": 0.35, "Zr": 0.17}, "threshold_shift_V": -0.45, "largest_force_left_eV_per_angstrom": 0.114, "dopants": {"Bi": {"effective_coordination_number": 4.05, "oxygen_bond_angstrom": 2.248, "share_of_its_oxygens_on_Si": 0.36, "share_of_its_oxygens_on_Hf": 0.57}, "Zr": {"effective_coordination_number": 5.45, "oxygen_bond_angstrom": 2.089, "share_of_its_oxygens_on_Si": 0.26, "share_of_its_oxygens_on_Hf": 0.74}}, "Si_O_Si_bridges": 42, "oxygens_on_one_Si": 12, "O_O_bonds": 0}, "structure_from_the_learned_potentials": {"cell_angstrom": [10.5, 10.5, 30.0], "elements": "Si O O O O O O Si O Si O O Si O Si Si O O O O O O O Si O Si Si Si O Si O O Si O Si O O O Si Si O O O O O O Si Si O O O O O O Si Si O O O O O Si Si O O O O Si O Si O Si O Hf Hf O Hf Hf Hf O O Hf Hf O O Hf Hf O Hf O O O O O O O Hf O Hf Hf O O O Hf O O O O O O Hf O O Hf O O O Hf O O O Hf O O O Hf O Hf O O O O O O O Hf Hf O Hf Hf O O O O Bi O O Bi O Zr O Zr O O O O Zr O O O O O Bi Bi Zr O", "tags": "0001010101010001011001101010100111000001011010011110001100101100101111101222212122212212112121222111122122112211111112222221122111212121122121111111111111111111111111", "positions_angstrom": [[4.192, 7.309, 6.559], [10.113, 2.678, 7.235], [5.676, 0.878, 5.437], [4.422, 4.551, 12.407], [7.445, 2.252, 6.942], [4.506, 7.189, 12.468], [2.158, 2.069, 6.713], [4.482, 8.732, 11.872], [2.629, 6.923, 6.331], [3.223, 2.49, 15.165], [1.363, 6.406, 8.66], [2.462, 5.864, 11.126], [7.486, 5.762, 8.893], [6.693, 7.176, 8.78], [5.198, 10.013, 6.256], [8.245, 0.324, 10.043], [8.448, 8.192, 6.692], [7.751, 5.336, 10.416], [8.979, 6.382, 12.666], [10.499, 6.681, 6.292], [5.989, 3.708, 5.569], [3.037, 2.832, 11.094], [0.851, 7.836, 10.878], [3.377, 1.341, 7.509], [7.231, 1.088, 13.33], [1.363, 6.176, 7.032], [0.056, 0.718, 12.041], [5.959, 2.256, 6.319], [5.332, 9.896, 12.641], [1.162, 3.162, 7.395], [6.44, 9.789, 7.277], [3.815, 2.276, 13.668], [1.13, 6.342, 10.275], [0.687, 9.877, 12.642], [8.837, 1.728, 7.54], [5.156, 6.067, 6.2], [8.263, 9.516, 9.095], [6.666, 4.734, 7.939], [5.213, 7.354, 9.397], [2.309, 6.161, 17.048], [4.788, 8.552, 5.653], [5.412, 2.1, 11.772], [4.843, 5.982, 10.177], [4.737, 2.256, 7.419], [6.79, 0.374, 10.701], [1.644, 3.34, 8.951], [6.424, 5.077, 6.345], [6.197, 0.732, 12.151], [9.212, 0.239, 11.314], [10.23, 1.592, 13.395], [9.386, 3.975, 18.971], [8.926, 6.031, 8.21], [8.643, 1.626, 9.147], [3.774, 10.405, 6.925], [4.148, 2.953, 12.245], [8.962, 5.251, 11.509], [4.245, 7.67, 8.157], [7.83, 5.786, 5.844], [5.112, 8.613, 10.391], [1.404, 4.589, 6.708], [2.474, 2.742, 19.588], [1.475, 8.536, 12.224], [8.938, 6.659, 6.699], [8.978, 0.225, 6.927], [2.597, 1.039, 15.694], [2.813, 1.052, 9.006], [10.413, 5.342, 10.716], [2.09, 2.147, 9.997], [0.927, 1.455, 10.886], [4.023, 5.882, 11.578], [8.724, 3.823, 12.26], [8.029, 9.513, 7.485], [2.128, 7.814, 17.495], [9.568, 1.493, 24.136], [4.321, 9.327, 23.035], [0.822, 7.888, 24.56], [6.07, 1.492, 24.137], [2.68, 4.896, 20.242], [9.568, 6.743, 24.135], [2.404, 10.154, 18.872], [2.57, 8.21, 22.743], [7.818, 9.33, 23.039], [2.57, 6.739, 24.132], [0.356, 2.698, 17.287], [0.816, 5.447, 24.502], [0.82, 4.076, 23.034], [9.655, 10.416, 20.381], [7.814, 5.449, 24.509], [2.907, 0.849, 20.466], [0.757, 1.228, 20.644], [7.821, 2.642, 24.562], [0.009, 6.596, 19.184], [6.07, 2.962, 22.747], [3.644, 6.036, 16.181], [7.821, 7.891, 24.563], [4.319, 7.888, 24.561], [7.818, 4.079, 23.037], [6.283, 7.172, 15.91], [6.151, 8.636, 17.437], [8.779, 3.332, 17.042], [9.411, 1.156, 18.762], [2.57, 2.96, 22.742], [4.318, 2.638, 24.561], [6.178, 10.498, 20.32], [7.815, 0.2, 24.511], [9.558, 0.24, 22.552], [6.778, 10.373, 18.305], [7.881, 9.52, 20.921], [0.822, 2.638, 24.56], [2.565, 0.235, 22.55], [1.4, 8.108, 19.487], [7.42, 9.659, 15.811], [4.293, 9.812, 20.928], [6.224, 3.096, 19.825], [0.432, 10.325, 16.322], [4.801, 1.619, 19.963], [8.314, 5.287, 16.928], [0.82, 9.326, 23.034], [9.568, 8.214, 22.747], [6.065, 0.239, 22.551], [0.816, 0.197, 24.504], [4.32, 4.077, 23.034], [2.566, 5.485, 22.55], [5.9, 5.076, 18.807], [8.791, 1.419, 16.059], [6.07, 6.74, 24.136], [6.064, 5.488, 22.549], [6.134, 6.277, 20.371], [4.536, 4.354, 20.862], [8.236, 8.197, 17.626], [4.32, 0.197, 24.507], [0.749, 9.196, 21.002], [6.071, 8.213, 22.748], [2.721, 6.882, 20.241], [9.557, 5.489, 22.55], [9.346, 5.379, 20.435], [0.473, 2.678, 19.303], [9.569, 2.964, 22.747], [2.57, 1.49, 24.134], [8.422, 2.682, 13.812], [4.319, 5.446, 24.505], [10.213, 9.249, 18.743], [7.984, 6.782, 20.301], [2.398, 5.132, 18.287], [5.586, 5.113, 16.557], [4.41, 2.925, 16.166], [2.94, 9.142, 11.845], [6.197, 1.51, 16.213], [5.667, 7.852, 19.213], [9.504, 6.75, 17.291], [1.48, 7.558, 13.498], [2.523, 9.82, 16.928], [4.44, 9.538, 16.742], [7.089, 3.262, 15.248], [0.829, 6.001, 16.354], [1.866, 3.316, 15.014], [0.499, 1.819, 15.485], [9.701, 3.564, 15.129], [9.404, 7.358, 15.239], [0.741, 4.297, 20.825], [7.572, 4.317, 20.904], [7.348, 1.624, 20.47], [0.207, 5.968, 14.116], [7.535, 8.073, 14.436], [9.055, 10.187, 17.272], [6.884, 2.784, 17.86]]}, "structure_after_r2SCAN": {"cell_angstrom": [10.5, 10.5, 30.0], "elements": "Si O O O O O O Si O Si O O Si O Si Si O O O O O O O Si O Si Si Si O Si O O Si O Si O O O Si Si O O O O O O Si Si O O O O O O Si Si O O O O O Si Si O O O O Si O Si O Si O Hf Hf O Hf Hf Hf O O Hf Hf O O Hf Hf O Hf O O O O O O O Hf O Hf Hf O O O Hf O O O O O O Hf O O Hf O O O Hf O O O Hf O O O Hf O Hf O O O O O O O Hf Hf O Hf Hf O O O O Bi O O Bi O Zr O Zr O O O O Zr O O O O O Bi Bi Zr O", "tags": "0001010101010001011001101010100111000001011010011110001100101100101111101222212122212212112121222111122122112211111112222221122111212121122121111111111111111111111111", "positions_angstrom": [[4.192, 7.309, 6.559], [10.113, 2.678, 7.235], [5.676, 0.878, 5.437], [4.39, 4.6, 12.405], [7.445, 2.252, 6.942], [4.466, 7.247, 12.452], [2.158, 2.069, 6.713], [4.45, 8.777, 11.823], [2.629, 6.923, 6.331], [3.193, 2.608, 15.069], [1.363, 6.406, 8.66], [2.43, 5.899, 11.123], [7.486, 5.762, 8.893], [6.693, 7.176, 8.78], [5.198, 10.013, 6.256], [8.238, 0.325, 10.033], [8.448, 8.192, 6.692], [7.716, 5.342, 10.408], [8.906, 6.391, 12.622], [10.499, 6.681, 6.292], [5.989, 3.708, 5.569], [3.062, 2.838, 11.066], [0.796, 7.866, 10.844], [3.377, 1.341, 7.509], [7.227, 1.07, 13.268], [1.363, 6.176, 7.032], [0.046, 0.743, 12.006], [5.959, 2.256, 6.319], [5.256, 9.974, 12.584], [1.162, 3.162, 7.395], [6.44, 9.789, 7.277], [3.862, 2.302, 13.62], [1.102, 6.366, 10.267], [0.708, 9.925, 12.619], [8.837, 1.728, 7.54], [5.156, 6.067, 6.2], [8.263, 9.516, 9.095], [6.666, 4.734, 7.939], [5.213, 7.354, 9.397], [2.254, 6.259, 16.864], [4.788, 8.552, 5.653], [5.465, 2.186, 11.728], [4.82, 5.999, 10.183], [4.737, 2.256, 7.419], [6.773, 0.39, 10.661], [1.644, 3.34, 8.951], [6.424, 5.077, 6.345], [6.175, 0.772, 12.101], [9.215, 0.22, 11.29], [10.201, 1.642, 13.321], [9.329, 4.096, 18.801], [8.926, 6.031, 8.21], [8.643, 1.626, 9.147], [3.774, 10.405, 6.925], [4.173, 2.999, 12.205], [8.937, 5.259, 11.475], [4.245, 7.67, 8.157], [7.83, 5.786, 5.844], [5.141, 8.626, 10.375], [1.404, 4.589, 6.708], [2.426, 2.875, 19.412], [1.458, 8.574, 12.17], [8.938, 6.659, 6.699], [8.978, 0.225, 6.927], [2.542, 1.174, 15.587], [2.813, 1.052, 9.006], [10.393, 5.367, 10.701], [2.099, 2.155, 9.988], [0.92, 1.483, 10.862], [3.988, 5.928, 11.577], [8.727, 3.807, 12.161], [8.029, 9.513, 7.485], [2.066, 7.902, 17.291], [9.509, 1.642, 23.923], [4.261, 9.476, 22.822], [0.763, 8.037, 24.347], [6.01, 1.64, 23.924], [2.63, 5.032, 20.057], [9.509, 6.892, 23.922], [2.342, 10.26, 18.654], [2.511, 8.359, 22.53], [7.759, 9.478, 22.826], [2.511, 6.888, 23.919], [0.318, 2.824, 17.13], [0.757, 5.596, 24.289], [0.76, 4.225, 22.821], [9.606, 10.544, 20.162], [7.755, 5.598, 24.296], [2.849, 0.949, 20.251], [0.705, 1.352, 20.441], [7.761, 2.791, 24.349], [-0.05, 6.73, 19.0], [6.011, 3.111, 22.534], [3.575, 6.119, 15.978], [7.762, 8.04, 24.35], [4.26, 8.037, 24.348], [7.759, 4.228, 22.824], [6.225, 7.292, 15.715], [6.104, 8.749, 17.236], [8.728, 3.437, 16.914], [9.334, 1.284, 18.56], [2.51, 3.108, 22.529], [4.258, 2.788, 24.348], [6.118, 10.632, 20.106], [7.755, 0.349, 24.298], [9.498, 0.389, 22.338], [6.703, 10.504, 18.085], [7.826, 9.67, 20.708], [0.763, 2.787, 24.347], [2.506, 0.384, 22.337], [1.349, 8.231, 19.277], [7.41, 9.756, 15.619], [4.229, 9.938, 20.717], [6.136, 3.221, 19.628], [0.368, 10.446, 16.124], [4.726, 1.739, 19.731], [8.227, 5.38, 16.765], [0.761, 9.475, 22.821], [9.509, 8.363, 22.534], [6.006, 0.388, 22.338], [0.757, 0.346, 24.291], [4.26, 4.226, 22.821], [2.507, 5.634, 22.336], [5.814, 5.202, 18.577], [8.725, 1.553, 15.871], [6.01, 6.889, 23.923], [6.004, 5.637, 22.336], [6.076, 6.392, 20.153], [4.492, 4.494, 20.654], [8.177, 8.307, 17.447], [4.261, 0.346, 24.294], [0.717, 9.33, 20.79], [6.011, 8.362, 22.534], [2.668, 7.015, 20.03], [9.498, 5.638, 22.337], [9.283, 5.517, 20.237], [0.443, 2.82, 19.134], [9.51, 3.113, 22.534], [2.51, 1.639, 23.921], [8.367, 2.713, 13.729], [4.26, 5.595, 24.292], [10.155, 9.374, 18.538], [7.921, 6.904, 20.03], [2.345, 5.245, 18.111], [5.54, 5.216, 16.341], [4.337, 3.054, 16.105], [2.908, 9.165, 11.72], [6.12, 1.61, 16.055], [5.612, 7.985, 19.009], [9.421, 6.851, 17.118], [1.488, 7.602, 13.439], [2.466, 9.905, 16.713], [4.382, 9.631, 16.532], [6.982, 3.353, 15.04], [0.761, 6.065, 16.209], [1.846, 3.43, 14.83], [0.473, 1.946, 15.342], [9.647, 3.678, 14.997], [9.384, 7.446, 15.088], [0.687, 4.442, 20.63], [7.498, 4.468, 20.686], [7.264, 1.767, 20.273], [0.193, 5.992, 14.011], [7.53, 8.161, 14.251], [9.01, 10.302, 17.066], [6.827, 2.891, 17.672]]}, "run_times": ["melt and quench of 2 cells with the learned potential PET-MAD, 64 runs (166 atoms): 2,964 to 5,564 s each on 4 vCPUs (AMD EPYC).", "r²SCAN relaxation, 128 runs (166 atoms): 110 to 725 s each on 16 vCPUs (AMD EPYC, Intel Xeon).", "HSE06 single point, 4 runs (166 atoms): 494 to 808 s each on 16 vCPUs (AMD EPYC, Intel Xeon)."]}